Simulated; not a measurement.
{"formula": "LaPd2Al2", "space_group": "P4/nmm", "property": "surface energy and work function", "of": {"face": "(1 0 0)", "termination": "LaPd2Al2, with LaPd2Al2 at 2.21 Å beneath it as cut"}, "method": {"name": "r²SCAN on a slab", "program": "dft", "known_error": "In our r²SCAN tests, work functions were 0.2 eV too low on average and up to 0.7 (37 faces of 16 crystals), and five elements' mean surface energies within 21% of measurement; compounds' are untested."}, "notes": ["The surface stress is rough: in our test on one face of a metal, it went from 0.8 to 1.9 N/m with the mesh and the thickness.", "The cut breaks 13.5 La–Al (3.37 to 3.38 Å), 13.5 La–Pd (3.34 to 3.36 Å), 9.0 Pd–Al (2.52 to 2.57 Å) and 4.5 Al–Al (3.13 Å) bonds per nm², for the two new faces together.", "The slab is bare and stoichiometric. A learned potential (PET-OMat) chose its cut and starting positions, from which r²SCAN relaxed it. A reconstruction may have been missed, and no other thickness was tried."], "structure": {"origin_choice": 2, "cell": {"a": 4.424, "c": 10.077}, "sites": [["La", "2c", 0.25, 0.25, 0.2478], ["Pd", "2a", 0.75, 0.25, 0], ["Pd", "2c", 0.25, 0.25, 0.6295], ["Al", "2b", 0.75, 0.25, 0.5], ["Al", "2c", 0.25, 0.25, 0.8795]], "relaxed_in": "r²SCAN", "starting_structure": "a calculated one from the Materials Project", "slab": {"atoms": 30, "thickness_A": 13.3, "surface_cell": {"a": 4.42, "b": 10.08, "gamma": 90.0}}}, "values": {"surface_energy_J_per_m2": 1.26, "work_function_eV": 3.88, "tensile_surface_stress_averaged_over_directions_N_per_m": 0.7, "outer_atoms_move_out_from_slab_middle_A": {"La": -0.19, "Pd": {"least": -0.22, "greatest": -0.11}, "Al": {"least": -0.14, "greatest": 0.11}}}, "ground_state": {"method": "r²SCAN", "program": "dft", "energy_above_hull_meV_per_atom": 0, "magnetic_order": "none"}, "run_times": {"this_property": ["The learned potential PET-OMat, first guess at the structure, which DFT may not use (10 atoms): 10 s on 4 vCPUs (AMD EPYC).", "The learned potential PET-OMat, screening and relaxations of candidate slabs, 3 runs (at most 112 atoms): from 22 s (1 face) to 4.6 min (13 faces) on 16 vCPUs, summing to 5.6 min.", "r²SCAN relaxation in a fixed cell, 4 runs (cell with vacuum): from 21 s (20 atoms, 81 k-points, 4 steps) to 60 s (40 atoms, 27 k-points, 5 steps) on 16 vCPUs (AMD EPYC), summing to 2.5 min.", "r²SCAN single point, 7 runs: from 13 s (10 atoms, 1,183 k-points) to 64 s (40 atoms, 52 k-points, cell with vacuum) on 16 vCPUs (AMD EPYC), summing to 3.7 min.", "Together these used 3.1 vCPU-hours.", "These runs were for 4 cuts of its faces together."]}}